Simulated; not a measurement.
{"formula": "CsC4O2N2H3S", "space_group": "C2/m", "property": "relaxed structure and formation energy", "method": {"name": "r²SCAN", "program": "dft", "known_error": "On compounds other than oxides and halides in our tests, it missed measured formation enthalpies by 0.06 eV per atom and volumes by 1.6% on average. Its competing phases and elements may have used one too. Put on one zero, their energies agreed within 0.13 meV per atom in nine of ten, but about one magnetic run in fifty ended in another state."}, "notes": ["The hull is built from a list of measured and predicted phases of these elements, in the same method. Most of those were relaxed by a learned potential and then loosely by DFT, which in a few left the potential's cell as it was.", "The formation energy leaves out zero-point energy, which matters with so much hydrogen, and in our tests those of compounds rich in N–H bonds lay 0.06 to 0.19 eV per atom below their measured enthalpies.", "An organic compound can lie far above the hull and still keep, since its bonds change only over high barriers.", "A label such as C1 counts that element's sites, in the structure's order.", "The formation energy is relative to bcc Cs, graphite, O₂ molecules, N₂ molecules, H₂ molecules and orthorhombic S₈.", "Our list of phases has no other structure of this formula, so none was compared.", "The gap in r²SCAN is typically 20 to 30% too narrow, by our tests."], "values": {"formation_energy_eV_per_atom": -0.596, "energy_above_hull_meV_per_atom": 74, "cohesive_energy_eV_per_atom": 4.93, "band_gap_eV": 3.4, "gap_is_direct": false, "least_direct_gap_eV": 3.43, "density_g_per_cm3": 2.5, "volume_Å3_per_atom": 14.12, "magnetic_order": "none", "dimensions_of_bonding": 3, "is_polar": false, "nearest_neighbours_Å": {"N–H": 1.03, "C–H": 1.08, "C–O": 1.26, "C–N": 1.35, "C–S": 1.69, "Cs–O": 3.12}, "neighbours": {"Cs": "4 O (2 at 3.12 and 2 at 3.15 Å) and 4 S (2 at 3.77 and 2 at 3.90 Å)", "C1": "1 H at 1.08 Å and 2 C at 1.40 Å (C–C–C 121°)", "C2": "2 N at 1.35 Å (117° apart) and 1 S at 1.69 Å", "C3": "1 O at 1.26 Å, 1 C at 1.40 Å and 1 N at 1.40 Å", "O": "1 C at 1.26 Å and 2 Cs at 3.12 and 3.15 Å", "N": "1 H at 1.03 Å and 2 C at 1.35 and 1.40 Å (C–N–C 124°)", "H1": "1 C at 1.08 Å", "H2": "1 N at 1.03 Å, facing 1 O at 1.76 Å (N–H···O 180°)", "S": "1 C at 1.69 Å and 4 Cs (2 at 3.77 and 2 at 3.90 Å)"}, "shortest_distances_of_other_pairs_Å": {"Cs–C": 3.79, "Cs–N": 4.18}, "lowest_mixture_of_other_formulas": [{"formula": "C3H6N6", "space_group": "P2_1/c", "share_of_atoms": 0.288, "formation_energy_eV_per_atom": -0.2}, {"formula": "C", "share_of_atoms": 0.231}, {"formula": "NH4CH2O2N", "space_group": "Ibam", "share_of_atoms": 0.211, "formation_energy_eV_per_atom": -0.701, "structure_is_from": "the Materials Project"}, {"formula": "Cs2SO4", "space_group": "Pnma", "share_of_atoms": 0.202, "formation_energy_eV_per_atom": -2.043, "structure_is_from": "the Materials Project"}, {"formula": "Cs2S5", "space_group": "P2_12_12_1", "share_of_atoms": 0.067, "formation_energy_eV_per_atom": -0.757, "structure_is_from": "the Materials Project"}], "energy_above_that_mixture_meV_per_atom": 74}, "measured": ["The calculation began from the structure of COD 4031301 (doi:10.1134/S003602361409006X).", "Measured: volume 13.75 Å³/atom (300 K, diffraction)."], "structure": {"cell": {"a": 8.12, "b": 11.847, "c": 7.777, "beta": 101.13}, "sites": [["Cs", "4g", 0, 0.2455, 0], ["C", "4i", 0.1838, 0, 0.7113], ["C", "4i", 0.2672, 0, 0.3798], ["C", "8j", 0.2091, 0.1027, 0.6321], ["O", "8j", 0.1992, 0.1991, 0.6975], ["N", "8j", 0.25, 0.0968, 0.4656], ["H", "4i", 0.1527, 0, 0.8401], ["H", "8j", 0.2311, 0.3277, 0.5946], ["S", "4i", 0.3063, 0, 0.1738]], "relaxed_in": "r²SCAN", "before_relaxation": {"source": "a measured one from the Crystallography Open Database", "space_group": "C2/m", "cell": {"a": 7.961, "b": 11.847, "c": 7.732, "beta": 101.28}, "sites": [["Cs", "4g", 0, 0.25, 0], ["C", "4i", 0.1789, 0, 0.7117], ["C", "4i", 0.2693, 0, 0.3694], ["C", "8j", 0.2065, 0.0966, 0.6406], ["O", "8j", 0.1974, 0.1928, 0.6934], ["N", "8j", 0.2498, 0.0903, 0.4752], ["H", "4i", 0.1594, 0, 0.8321], ["H", "8j", 0.231, 0.3426, 0.572], ["S", "4i", 0.3137, 0, 0.1722]]}}, "notes_on_the_results": {"notes": ["DFT reaches this structure both by itself and after a learned potential has taken the relaxation's first steps. No distortion of lower symmetry was looked for, except any that an order of spins or orbitals brings, so the crystal may be unstable against one.", "No moments survive from a start with parallel spins.", "The band gap is indirect, from the zone-boundary point k = (0, 1, 0) to a point near k = (0, 0.33, 0). The least direct gap lies at the zone-boundary point k = (0, 1, 0). Here k is in the reciprocal axes of the conventional cell."]}, "run_times": {"relaxation_and_ground_state": ["The learned potential PET-MAD, first guess at the structure, which DFT may not use (26 atoms): 15 s on 4 vCPUs (AMD EPYC).", "r²SCAN single point, 2 runs (26 atoms, 24 k-points, spin-polarised): 13 to 15 s each on 4 vCPUs (AMD EPYC).", "r²SCAN single point (26 atoms, 135 k-points): 10 s on 16 vCPUs (AMD EPYC).", "r²SCAN relaxation, 2 runs (26 atoms): 10 s (16 k-points, 8 steps) and 22 s (24 k-points, 9 steps) on 16 vCPUs (AMD EPYC).", "r²SCAN single point with band energies, 2 runs (26 atoms, 24 k-points): 7 s (bands at 25 k-points) and 12 s (bands at 76 k-points) on 16 vCPUs (AMD EPYC).", "Together these used 19 vCPU-minutes."]}}